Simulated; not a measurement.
{"formula": "Ho2O2S", "space_group": "P-3m1", "property": "band gap under pressure", "method": {"name": "r²SCAN, from cells of slightly less and more volume with the shape and atoms relaxed, at 0 K", "program": "our DFT code", "known_error": "In our tests of r²SCAN on nine mostly stiff crystals without moments, the gap's dE/d ln V was on average 1.0 eV from the measured one and its dE/dP 7 meV per GPa, though a soft crystal's error per GPa can be many times that; none of those tests used our PAW files with 4f in the core."}, "notes": ["With 4f held in the core, the band edges are those of the other electrons, and the real crystal may have a 4f level between them.", "The remaining notes are on the crystal's structure and ground state.", "Ho is calculated as trivalent, with its 4f electrons held in the core, so their moment and levels are left out. Its PAW file is pslibrary's, regenerated with an added f projector that was set by agreement with VASP.", "The gap in r²SCAN is usually too narrow, but the 4f levels that are left out, above all Pr's and Tb's, can really lie inside a wide gap, and make the real one narrower still."], "caution": "The crystal's structure or ground state is in some doubt; see the notes after the results.", "structure": {"cell": {"a": 3.761, "c": 6.551}, "sites": [["Ho", "2d", "1/3", "2/3", 0.2834], ["O", "2d", "1/3", "2/3", 0.6289], ["S", "1a", 0, 0, 0]], "relaxed_in": "r²SCAN", "starting_structure": "a calculated one from the Materials Project"}, "values": {"gap_slope_with_pressure_meV_per_GPa": 17.3, "gap_slope_with_log_volume_eV": -2.33, "least_direct_gap_slope_with_log_volume_eV": -3.38, "hydrostatic_bulk_modulus_GPa": 134}, "ground_state": {"method": "r²SCAN", "program": "our DFT code", "energy_above_hull_meV_per_atom": 0, "band_gap_eV": 3.41, "magnetic_order_without_4f_moments": "none"}, "notes_on_the_results": {"notes": ["With 2% less and more volume (steps of 0.02 in ln V), and the shape and atoms relaxed, the pressure changes by +2.80 and −2.57 GPa, which is a bulk modulus of 134 GPa. Each 1% of volume changes a by 0.32% and c by 0.36%.", "The r²SCAN gap changes by +45 meV when squeezed and by −48 meV when stretched, so dE/d ln V is −2.33 eV and dE/dP is 17.3 meV per GPa.", "The least direct gap changes by +64 meV when squeezed and by −71 meV when stretched, so its dE/d ln V is −3.38 eV and its dE/dP is 25.2 meV per GPa.", "The remaining notes are on the crystal's structure and ground state.", "Learned potentials relaxed some other structures of this formula and put them higher, and DFT didn't calculate them, so one may still be lower."]}, "run_times": {"this_property": ["Our DFT code, r²SCAN relaxation in a fixed cell, 5 runs (5 atoms, 576 k-points): from 8 s (1 step) to 13 s (4 steps) on 4 vCPUs (AMD EPYC), summing to 50 s.", "Our DFT code, r²SCAN single point with band energies, 3 runs (5 atoms, 144 k-points, bands at 39 k-points): 8 s each on 4 vCPUs (AMD EPYC), summing to 24 s.", "Together these used 4.9 vCPU-minutes."]}}